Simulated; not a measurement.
{"formula": "SrCaZn", "space_group": "P4/nmm", "property": "plasma frequency and Fermi velocity", "method": {"name": "r²SCAN", "program": "The DFT code and BoltzTraP2 26.3.1", "known_error": "In our tests on 28 metals, its plasma frequencies missed the measured ones by 13% in the median and were mostly too high, most of all in the magnets Fe and FeSn, at 1.7 and 2.6 times the measured."}, "notes": ["BoltzTraP2 interpolated the bands from 112 irreducible k-points. The sums over the Fermi surface are at 300 K, without spin–orbit coupling. The plasma frequency is Drude's, unscreened. All electrons are taken to have one mean free path λ, which isn't calculated. Correlations that make electrons heavier are left out.", "These are the figures of the magnetic order that is given, and can change much with that order."], "values": {"plasma_frequency_eV": 3.28, "rms_fermi_velocity_1e5_m_per_s": 4.89, "resistivity_times_mean_free_path_1e-16_ohm_m2": 25.2, "lowest_plasma_frequency_eV": 2.25, "highest_plasma_frequency_eV": 3.68, "resistivity_times_mean_free_path_along_best_axis_1e-16_ohm_m2": 20.6, "resistivity_times_mean_free_path_along_worst_axis_1e-16_ohm_m2": 44.9}, "structure": {"origin_choice": 2, "cell": {"a": 3.845, "c": 13.7}, "sites": [["Sr", "2c", 0.25, 0.25, 0.1299], ["Ca", "2c", 0.25, 0.25, 0.3933], ["Zn", "2c", 0.25, 0.25, 0.7262]], "relaxed_in": "r²SCAN", "starting_structure": "a calculated one from the Open Quantum Materials Database"}, "ground_state": {"method": "r²SCAN", "program": "dft", "energy_above_hull_meV_per_atom": null, "magnetic_order": "antiferromagnetic"}, "notes_on_the_results": {"notes": ["The plasma frequency is 3.68 eV in the ab plane and 2.25 along c, with a root mean square of 3.28. On their own k-mesh, these sums have 0.58 states per eV and atom at the Fermi level.", "The resistivity times λ is 20.6 × 10⁻¹⁶ Ω m² in the ab plane and 44.9 along c, with a harmonic mean of 25.2.", "The remaining notes are on the crystal's structure and ground state.", "The spin density's absolute value adds up to 0.43 μB per formula unit, and the moments within atomic spheres, without their signs, to 0.04. Before it's relaxed, this state lies 2.7 meV per atom below the one without spin, and 2.6 on a finer k-mesh. DFT often gives a metal weak moments that the real one lacks, so this one's may not be real.", "The energy above the hull has no value, since the competing phases weren't searched for spins that no one atom holds, which could lower them too."]}, "run_times": {"this_property": ["r²SCAN single point with band energies, 3 runs (6 atoms, 486 k-points, spin-polarised): from 1.7 min (bands at 56 k-points) to 2.0 min (bands at 320 k-points) on 4 vCPUs (Intel Xeon), summing to 5.7 min.", "BoltzTraP2, band interpolation and Boltzmann transport, 2 runs (6 atoms, 12 bands): 9 s (112 irreducible k-points) and 11 s (56 irreducible k-points) on 4 vCPUs (AMD EPYC).", "Together these used 24 vCPU-minutes."]}}